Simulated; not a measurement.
{"formula": "Co3Si", "space_group": "P6_3/mmc", "property": "vacancy", "of": {"defect": "Si vacancy", "ends_as": "Co on Si's site, 4.3 Å from a vacancy of Co", "charge": 0}, "method": {"name": "r²SCAN supercell, relaxed in a fixed cell", "program": "dft", "known_error": "In 25 pure metals the vacancy's energy was 0.3 eV from the measured one on average and up to 1.1 eV off; no alloy or metallic compound was checked, and of magnetic compounds only two oxides, whose O vacancies were 0.3 and 0.9 eV too high."}, "notes": ["Those differ slightly, which adds to the error of any difference between the runs, and can by itself fail a check.", "It is in a ferromagnetic supercell of 64 atoms that repeats every 9.5 Å.", "In the compound the chemical potential of Si is at most its element's, and wherever it is lower, the vacancy costs less by as much.", "The remaining notes are on the crystal's structure and ground state.", "A real form can lie above another if it is made at high pressure or temperature. DFT can also misrank two forms, as r²SCAN puts rutile above anatase, and hcp Co above bcc.", "r²SCAN puts the magnetic metals Cr, Fe and Co too low in energy beside many of their compounds, so one that has been made can seem unstable, most of all where that element is among its competing phases.", "r²SCAN can give a metal moments that are too large, or that the real one lacks, and can choose the wrong order."], "structure": {"cell": {"a": 4.908, "c": 4.06}, "sites": [["Co", "6h", 0.8311, 0.6622, 0.25], ["Si", "2c", "1/3", "2/3", 0.25]], "relaxed_in": "r²SCAN", "starting_structure": "a calculated one from the Materials Project"}, "values": {"formation_energy_with_its_atom_put_in_its_element_eV": 1.75, "the_same_with_no_atom_moved_eV": 2.49, "element_as": "Si (space group Fd-3m)", "change_of_net_moment_muB": 2.9}, "ground_state": {"method": "r²SCAN", "program": "dft", "energy_above_hull_meV_per_atom": 96, "magnetic_order": "ferromagnetic"}, "notes_on_the_results": {"notes": ["Relaxing moves the nearest atoms: 12 Co by under 0.01 Å on average. One Co atom moves into the empty site and leaves its own, so the defect is an antisite, 4.3 Å from a vacancy of Co. The distances that shorten by 0.4 Å or more, to under 3.6 Å, are 2 Co–Co from 6.52 to 2.43 Å, 2 Co–Co from 4.91 to 2.45 Å, 2 Co–Co from 3.52 to 2.46 Å, 4 Co–Co from 5.50 to 2.47 Å, 4 Co–Si from 4.28 to 3.48 Å and 2 Co–Si from 7.39 to 3.50 Å.", "A learned potential (PET-OMat) gave DFT its first guess, and found no other low minimum by pushing the atoms around this vacancy. The potential also relaxed nearby atoms of other elements into the empty site. Only its lowest result was a further starting structure for DFT, with one Co moved in from 4.3 Å away, though the nearest Co lies at 2.5 Å. That led to the lowest form. A form with the site still empty could persist behind a barrier, which wasn't calculated. Such a search can miss a still lower form. Also relaxed: the same site from its first guess, 0.56 eV higher (its largest move is Co's 0.07 Å).", "The remaining notes are on the crystal's structure and ground state.", "The crystal lies 96 meV per atom above another structure of this formula, one built by analogy with a form of Fe₃Si, in space group Fm-3m."]}, "run_times": {"this_property": ["The learned potential PET-OMat, relaxations of a supercell with a vacancy (63 atoms, 1 defect position): 20 s on 16 vCPUs (Intel Xeon).", "r²SCAN relaxation in a fixed cell, 3 runs (3×3×3 k-mesh, spin-polarised): from 3.4 min (63 atoms, 4 steps) to 7.3 min (64 atoms, 6 steps) on 16 vCPUs, summing to 15 min.", "r²SCAN single point, 3 runs (spin-polarised): from 11 s (8 atoms, 216 k-points) to 16 min (63 atoms, 3×3×3 k-mesh) on 4 vCPUs, summing to 18 min.", "r²SCAN single point, 3 runs (63 atoms, spin-polarised): from 1.9 min (3×3×3 k-mesh) to 18 min (6×6×6 k-mesh) on 16 vCPUs, summing to 33 min.", "r²SCAN single point (63 atoms, 3×3×3 k-mesh, spin-polarised): 14 min on 16 vCPUs (Intel Xeon).", "Together these used 18 vCPU-hours.", "Its runs, timed or not, include those on the perfect crystal, but not any shared ones behind its element's energy.", "Besides those, the learned potential PET-OMat, relaxations with an atom of another element moved into the empty site: 6 min on 16 vCPUs (AMD EPYC), for 64 vacancies at once."]}}